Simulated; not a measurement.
{"material": "amorphous SiO₂/largely crystalline HfO₂ with an oxide layer of Te", "family": "dipole layers between amorphous silica and largely crystalline hafnia", "design": {"dopant": "Te", "codopant": null, "share": 50}, "added_cations_1e14_per_cm2": {"Te": 7.26}, "method": "Learned potentials made this structure. NEP89 quenched the two films, and PET-MAD relaxed them, and then, with every mass set to 25 u, melted the middle of the stack at 5000 K, held it at 3200 K for 4.5 ps, cooled it to 1400 K in 9 ps and then to 100 K, and relaxed it. r²SCAN at 500 eV (PAW, Γ point, dipole correction) then relaxed it for up to 12 steps, towards 0.12 eV/Å. Atoms tagged 0 stayed where the potentials put them, and those tagged 2 moved as one body. The undoped stacks' and crystalline oxides' values were calculated beforehand in the DFT code, with the same PAW files. A threshold shift is the vacuum step of a blank, which is the same stack with a layer of HfO₂, less this stack's.", "check_against_measurements": "This method missed its check: for six elements, differences between mean shifts were 0.32 V off, where 0.25 was allowed and predicting no change gives 0.44. That supports a large change's direction, and not its size. The other quantities are unchecked. No measured shift was compared for Te.", "limits": "There is no silicon channel, gate metal or fixed charge, and the layer was put at the interface by hand. The potentials have no explicit long-range electrostatics. PET-MAD's energies favour large dipoles more than r²SCAN's do, so it probably exaggerates differences between layers. The slab's free faces can set its gap. The melt's height is fixed by an assumed volume for each oxide, which the added thickness mostly repeats.", "note": "This is one small glass. Its step scatters from glass to glass by 0.6 to 1.2 V, depending on the layer, so only the mean of many is a prediction. A state's shares are as the DFT code divides it among the atoms, and another division would give other shares.", "zero_of_the_shifts": "The blank only adds HfO₂ to HfO₂, which should shift nothing, yet its vacuum step lies 0.26 ± 0.05 V from that of the stack with no layer, for an unknown cause. So the zero of these shifts is unsure by about that much, and those from the blank were mostly more negative than the measured ones.", "threshold_shift_of_all_cells_V": {"mean": -0.907, "standard_error": 0.072, "cells": 128, "mean_from_the_stack_with_no_layer": -0.642}, "r2SCAN": {"vacuum_step_hafnia_less_silica_eV": -1.157, "slab_gap_eV": 3.036, "highest_filled_state_shares": {"O": 0.8, "Si": 0.03, "Hf": 0.01, "Te": 0.15}, "lowest_empty_state_shares": {"O": 0.42, "Si": 0.02, "Hf": 0.02, "Te": 0.54}, "threshold_shift_V": -0.363, "largest_force_left_eV_per_angstrom": 0.116, "dopants": {"Te": {"effective_coordination_number": 3.16, "oxygen_bond_angstrom": 1.909, "share_of_its_oxygens_on_Si": 0.26, "share_of_its_oxygens_on_Hf": 0.61}}, "Si_O_Si_bridges": 43, "oxygens_on_one_Si": 10, "O_O_bonds": 0}, "structure_from_the_learned_potentials": {"cell_angstrom": [10.5, 10.5, 30.0], "elements": "O Si O Si O O O Si O O Si Si O O Si Si O Si O Si O O O O O O Si O O Si Si O Si O O O O O O O O O Si O Si Si Si Si O O O O O O O O Si Si O O O O Si Si O O Si O O O O Si O O Hf O Hf O O O O O O O Hf Hf O Hf O O O O O O O O O O O Hf O Hf O O O Hf Hf O Hf O Hf O O O O Hf O O O O O Hf Hf Hf O Hf O Hf O O O O O Hf Hf O Hf Hf Hf O Hf O Hf O Te O Te Te Te O O Te Te O O O O O O O O Te O O O Te O O", "tags": "100110101110011100010110001110011100100000011001011110001000101100111110121121111111111222122111222222212111222122212121222111112221211222211122111111111111111111111111", "positions_angstrom": [[5.931, 1.332, 12.296], [8.084, 5.656, 6.518], [2.458, 1.23, 7.714], [0.997, 1.313, 11.619], [4.08, 6.168, 9.863], [4.621, 7.228, 5.423], [2.577, 3.17, 9.706], [8.967, 0.831, 7.102], [9.599, 4.369, 17.344], [5.766, 8.237, 10.425], [3.012, 3.47, 11.216], [7.81, 8.662, 6.719], [7.625, 8.585, 8.352], [8.417, 6.452, 10.608], [3.076, 6.377, 11.121], [6.646, 9.263, 9.493], [8.011, 5.58, 8.146], [2.859, 3.557, 5.685], [8.404, 7.239, 6.191], [9.104, 3.259, 11.299], [5.014, 1.647, 7.16], [9.469, 4.217, 10.03], [1.281, 0.15, 12.73], [6.356, 9.006, 6.087], [0.539, 3.223, 7.882], [4.599, 8.04, 7.886], [5.997, 2.521, 11.166], [10.028, 1.926, 11.216], [10.484, 4.781, 14.874], [5.016, 5.669, 5.837], [3.93, 6.607, 8.312], [7.448, 10.202, 10.572], [1.225, 7.401, 9.118], [2.602, 4.949, 11.686], [9.648, 1.973, 6.153], [4.716, 5.544, 7.414], [1.366, 0.7, 10.16], [10.43, 6.488, 8.87], [6.643, 5.344, 5.753], [5.637, 10.237, 8.676], [2.336, 6.854, 8.07], [2.965, 3.714, 7.296], [6.07, 1.26, 8.307], [7.474, 3.142, 11.33], [10.35, 5.426, 16.362], [10.417, 3.417, 6.363], [4.815, 8.59, 6.357], [8.585, 9.815, 11.714], [9.85, 0.458, 8.396], [9.884, 9.591, 10.763], [8.056, 8.358, 12.269], [2.117, 2.418, 12.071], [1.772, 7.187, 10.639], [3.967, 4.629, 5.09], [7.546, 1.38, 7.66], [0.984, 8.976, 8.962], [7.959, 6.751, 12.117], [3.644, 0.997, 6.572], [3.87, 9.921, 6.142], [9.304, 4.615, 6.133], [4.616, 3.348, 11.501], [1.226, 3.705, 5.381], [9.099, 5.671, 9.375], [9.129, 4.659, 14.008], [8.76, 9.914, 6.314], [3.258, 1.998, 5.325], [0.218, 10.233, 9.533], [9.403, 6.738, 16.154], [5.864, 2.166, 9.608], [9.54, 3.766, 12.744], [4.271, 6.878, 16.135], [2.073, 2.758, 8.248], [10.132, 10.195, 19.059], [3.222, 9.125, 23.088], [7.773, 3.426, 16.977], [8.5, 7.836, 21.317], [1.47, 8.011, 23.374], [1.289, 10.306, 20.954], [8.391, 10.5, 21.116], [3.245, 9.244, 19.823], [1.507, 7.541, 21.175], [0.711, 4.849, 20.518], [5.1, 10.443, 20.892], [5.269, 2.659, 21.228], [10.313, 0.224, 17.11], [3.422, 7.007, 20.552], [6.536, 0.624, 18.906], [10.22, 0.098, 24.477], [8.469, 4.195, 24.903], [4.968, 4.195, 24.91], [6.426, 5.13, 16.967], [8.472, 1.39, 24.852], [1.472, 9.449, 24.901], [4.957, 7.95, 21.35], [1.751, 2.387, 21.049], [10.24, 7.365, 19.165], [10.219, 9.125, 23.088], [8.469, 9.447, 24.903], [4.97, 6.638, 24.853], [3.221, 5.345, 24.479], [10.217, 1.348, 22.892], [3.222, 0.094, 24.48], [1.467, 6.639, 24.846], [8.14, 2.688, 21.258], [1.466, 1.391, 24.849], [6.604, 4.04, 20.523], [9.891, 6.392, 20.77], [1.87, 8.483, 14.811], [6.72, 0.096, 24.479], [3.222, 3.875, 23.088], [8.468, 2.76, 23.377], [6.935, 7.411, 15.367], [6.716, 3.876, 23.089], [3.222, 1.348, 22.897], [4.97, 9.446, 24.906], [1.152, 8.784, 19.416], [6.715, 6.599, 22.897], [5.274, 10.395, 14.58], [6.718, 9.127, 23.087], [3.644, 1.44, 19.044], [10.22, 6.598, 22.893], [8.469, 8.011, 23.377], [6.718, 5.344, 24.481], [10.05, 0.881, 20.772], [1.226, 9.054, 17.406], [6.783, 1.074, 20.802], [5.229, 5.603, 20.414], [6.704, 7.125, 20.7], [1.473, 4.197, 24.903], [3.221, 6.598, 22.895], [4.973, 1.389, 24.855], [8.041, 5.522, 20.427], [8.471, 6.636, 24.847], [3.198, 0.584, 20.875], [5.245, 9.718, 18.777], [10.221, 3.873, 23.088], [4.97, 8.008, 23.378], [1.472, 2.76, 23.375], [10.221, 5.345, 24.476], [10.156, 2.411, 19.4], [2.396, 7.585, 16.608], [6.23, 2.061, 16.226], [4.969, 2.758, 23.38], [6.718, 1.35, 22.895], [0.372, 9.458, 13.977], [8.942, 0.122, 13.021], [5.724, 5.897, 15.427], [4.334, 0.76, 13.232], [8.061, 7.88, 16.931], [6.376, 6.424, 12.332], [8.803, 6.098, 13.3], [5.425, 8.203, 12.324], [3.327, 1.288, 17.183], [8.69, 1.476, 16.788], [6.577, 9.621, 16.866], [3.846, 9.984, 17.176], [3.828, 7.178, 12.311], [1.334, 5.946, 16.705], [7.943, 4.112, 14.952], [1.477, 1.397, 17.497], [6.251, 8.061, 19.03], [1.234, 3.404, 19.477], [0.504, 0.346, 15.204], [6.972, 3.327, 18.794], [4.065, 9.839, 12.05], [7.142, 0.508, 15.65], [2.735, 7.126, 18.699], [9.083, 9.288, 16.184]]}, "structure_after_r2SCAN": {"cell_angstrom": [10.5, 10.5, 30.0], "elements": "O Si O Si O O O Si O O Si Si O O Si Si O Si O Si O O O O O O Si O O Si Si O Si O O O O O O O O O Si O Si Si Si Si O O O O O O O O Si Si O O O O Si Si O O Si O O O O Si O O Hf O Hf O O O O O O O Hf Hf O Hf O O O O O O O O O O O Hf O Hf O O O Hf Hf O Hf O Hf O O O O Hf O O O O O Hf Hf Hf O Hf O Hf O O O O O Hf Hf O Hf Hf Hf O Hf O Hf O Te O Te Te Te O O Te Te O O O O O O O O Te O O O Te O O", "tags": "100110101110011100010110001110011100100000011001011110001000101100111110121121111111111222122111222222212111222122212121222111112221211222211122111111111111111111111111", "positions_angstrom": [[5.834, 1.328, 12.219], [8.084, 5.656, 6.518], [2.458, 1.23, 7.714], [1.0, 1.428, 11.637], [4.093, 6.195, 9.867], [4.621, 7.228, 5.423], [2.57, 3.212, 9.694], [8.967, 0.831, 7.102], [9.207, 5.253, 17.445], [5.721, 8.367, 10.473], [3.052, 3.522, 11.189], [7.81, 8.662, 6.719], [7.625, 8.585, 8.352], [8.35, 6.762, 10.491], [3.083, 6.412, 11.122], [6.657, 9.292, 9.489], [8.011, 5.58, 8.146], [2.859, 3.557, 5.685], [8.404, 7.239, 6.191], [9.079, 3.423, 11.511], [5.014, 1.647, 7.16], [9.388, 4.442, 10.266], [1.172, 0.28, 12.772], [6.356, 9.006, 6.087], [0.539, 3.223, 7.882], [4.599, 8.04, 7.886], [6.01, 2.554, 11.152], [10.108, 2.19, 11.311], [10.333, 5.394, 15.048], [5.016, 5.669, 5.837], [3.93, 6.607, 8.312], [7.463, 10.309, 10.478], [1.224, 7.4, 9.118], [2.621, 4.983, 11.7], [9.648, 1.973, 6.153], [4.716, 5.544, 7.414], [1.315, 0.763, 10.181], [10.43, 6.488, 8.87], [6.643, 5.344, 5.753], [5.637, 10.237, 8.676], [2.336, 6.854, 8.07], [2.965, 3.714, 7.296], [6.07, 1.26, 8.307], [7.466, 3.178, 11.438], [10.081, 6.186, 16.457], [10.417, 3.417, 6.363], [4.815, 8.59, 6.357], [8.545, 9.985, 11.675], [9.85, 0.458, 8.396], [9.869, 9.661, 10.787], [7.984, 8.571, 12.288], [2.213, 2.444, 12.061], [1.77, 7.195, 10.634], [3.967, 4.629, 5.09], [7.546, 1.38, 7.66], [0.984, 8.976, 8.962], [7.95, 6.97, 12.036], [3.644, 0.997, 6.572], [3.87, 9.921, 6.142], [9.304, 4.615, 6.133], [4.656, 3.435, 11.428], [1.226, 3.705, 5.381], [9.051, 5.788, 9.41], [9.06, 5.034, 14.103], [8.76, 9.914, 6.314], [3.258, 1.998, 5.325], [0.221, 10.243, 9.543], [9.231, 7.561, 16.166], [5.924, 2.202, 9.59], [9.418, 3.888, 13.016], [4.042, 7.785, 16.459], [2.073, 2.758, 8.248], [10.155, 11.406, 19.122], [3.03, 10.3, 23.231], [7.502, 4.194, 17.069], [8.301, 9.008, 21.456], [1.278, 9.185, 23.517], [1.126, 11.428, 21.156], [8.227, 11.687, 21.14], [3.091, 10.403, 19.887], [1.31, 8.698, 21.329], [0.481, 6.018, 20.681], [4.912, 11.613, 20.999], [5.092, 3.833, 21.37], [10.304, 1.179, 17.106], [3.258, 8.065, 20.772], [6.305, 1.748, 19.003], [10.029, 1.272, 24.619], [8.277, 5.37, 25.046], [4.776, 5.369, 25.053], [6.055, 5.824, 16.946], [8.28, 2.564, 24.994], [1.28, 10.624, 25.043], [4.754, 9.112, 21.491], [1.507, 3.566, 21.278], [10.053, 8.551, 19.292], [10.028, 10.3, 23.23], [8.277, 10.622, 25.045], [4.778, 7.812, 24.996], [3.03, 6.52, 24.622], [10.025, 2.522, 23.035], [3.03, 1.269, 24.622], [1.275, 7.814, 24.988], [7.95, 3.873, 21.4], [1.274, 2.565, 24.992], [6.445, 5.184, 20.64], [9.706, 7.592, 20.91], [1.635, 9.058, 15.03], [6.528, 1.27, 24.622], [3.031, 5.05, 23.231], [8.276, 3.934, 23.52], [6.766, 8.262, 15.642], [6.524, 5.051, 23.232], [3.03, 2.523, 23.04], [4.779, 10.621, 25.049], [1.042, 9.92, 19.566], [6.523, 7.774, 23.04], [5.346, 10.752, 14.7], [6.526, 10.301, 23.23], [3.139, 2.747, 19.276], [10.028, 7.772, 23.035], [8.277, 9.185, 23.519], [6.527, 6.519, 24.624], [9.915, 2.034, 20.89], [1.184, 10.042, 17.525], [6.59, 2.254, 20.892], [5.01, 6.729, 20.614], [6.514, 8.265, 20.873], [1.281, 5.372, 25.045], [3.029, 7.773, 23.038], [4.782, 2.564, 24.998], [7.856, 6.692, 20.537], [8.28, 7.811, 24.989], [3.007, 1.726, 21.044], [5.08, 10.792, 18.892], [10.029, 5.048, 23.23], [4.778, 9.183, 23.52], [1.28, 3.934, 23.518], [10.029, 6.52, 24.618], [10.033, 3.577, 19.542], [2.101, 8.327, 16.87], [6.035, 2.765, 16.273], [4.777, 3.933, 23.522], [6.527, 2.525, 23.038], [0.124, 9.931, 14.148], [8.83, 0.417, 12.911], [5.435, 6.892, 15.583], [4.31, 0.893, 13.324], [7.991, 8.707, 17.136], [6.4, 6.565, 12.309], [8.9, 6.331, 13.13], [5.389, 8.288, 12.359], [3.233, 2.662, 17.384], [8.548, 2.31, 16.878], [6.543, 10.487, 17.106], [3.826, 11.412, 17.322], [3.821, 7.237, 12.3], [1.039, 6.669, 16.981], [7.808, 4.706, 15.049], [1.38, 2.498, 17.216], [6.051, 9.109, 19.182], [1.08, 4.578, 19.694], [0.254, 1.0, 15.129], [6.748, 4.349, 18.952], [3.972, 9.876, 12.291], [7.042, 1.256, 15.773], [2.51, 8.118, 18.936], [9.009, 10.099, 16.416]]}, "run_times": ["melt and quench of 2 cells with the learned potential PET-MAD, 64 runs (168 atoms): 2,813 to 6,024 s each on 4 vCPUs (AMD EPYC, Intel Xeon).", "r²SCAN relaxation, 128 runs (168 atoms): 122 to 810 s each on 16 vCPUs (AMD EPYC, Intel Xeon).", "HSE06 single point, 4 runs (168 atoms): 427 to 714 s each on 16 vCPUs (AMD EPYC, Intel Xeon)."]}